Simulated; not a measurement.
{"formula": "MgZnHfO4", "space_group": "Imma", "property": "effective masses", "method": {"name": "r²SCAN without spin–orbit coupling or phonons, as the bare bands' conductivity masses, averaged over each edge's carriers at 300 K", "program": "The DFT code and BoltzTraP2 26.3.1", "known_error": "In our tests against HSE06 with spin–orbit coupling, r²SCAN's mean masses were 8% off for the electrons of 12 semiconductors and 13% off for the holes of nine, which were mostly too light."}, "notes": ["A carrier's mass is the harmonic mean over directions.", "The distance to the next band is the least at one k-point, among the states within 0.1 eV of the edge.", "The remaining notes are on the crystal's structure and ground state.", "The gap in r²SCAN is typically 20 to 30% too narrow, by our tests."], "values": {"electron_mass_mₑ": 0.41, "electron_masses_by_direction_mₑ": {"along a": 0.38, "along c": 0.41, "along b": 0.45}, "electron_density_of_states_mass_mₑ": 0.4, "effective_density_of_conduction_states_at_300_K_per_cm3": 6.4e+18, "conduction_bottom_at": "Γ", "distance_to_the_next_conduction_band_eV": 0.79, "hole_mass_mₑ": 2.2, "hole_masses_by_direction_mₑ": {"along c": 1.7, "along a": 1.8, "along b": 4.2}, "hole_density_of_states_mass_mₑ": 6.0, "effective_density_of_valence_states_at_300_K_per_cm3": 3.7e+20, "valence_top_at": "Γ", "distance_to_the_next_valence_band_eV": 0.0}, "structure": {"cell": {"a": 6.004, "b": 6.265, "c": 8.649}, "sites": [["Mg", "4c", 0.25, 0.25, 0.25], ["Zn", "4e", 0, 0.25, 0.6385], ["Hf", "4a", 0, 0, 0], ["O", "8h", 0, 0.0181, 0.2378], ["O", "8i", 0.2317, 0.25, 0.0043]], "relaxed_in": "r²SCAN", "starting_structure": "a calculated one from the Alexandria database"}, "ground_state": {"method": "r²SCAN", "program": "dft", "energy_above_hull_meV_per_atom": 59, "magnetic_order": "none"}, "run_times": {"this_property": ["r²SCAN single point with band energies (14 atoms, 4×4×4 k-mesh, bands at 64 k-points): 15 s on 4 vCPUs (AMD EPYC).", "r²SCAN single point with band energies, 5 runs (14 atoms, 4×4×4 k-mesh): from 8 s (bands at 173 k-points) to 17 s (bands at 282 k-points) on 16 vCPUs (AMD EPYC), summing to 63 s.", "BoltzTraP2, band interpolation and Boltzmann transport (14 atoms, 5 bands, 740 irreducible k-points): 46 s on 4 vCPUs (AMD EPYC).", "Together these used 21 vCPU-minutes."]}}